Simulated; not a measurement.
{"formula": "Pb2PdCl6", "space_group": "P2_1/c", "property": "lattice thermal conductivity", "of": {"temperature_K": 600}, "method": {"name": "the phonons' Boltzmann equation with three-phonon, four-phonon and isotope scattering, and wave-like tunnelling between branches, on forces from r²SCAN+rVV10", "program": "The DFT code, phono3py 4.13 and FourPhonon 1.3, with our own scripts for the force constants", "known_error": "In our tests near 300 K, some in PBEsol, crystals that were too anharmonic for this method or had imaginary modes came out at 0.3 to 4 times the measured value."}, "notes": ["The crystal is taken as perfectly ordered, and any mixing of its elements on one kind of site, as in a solid solution, would usually lower the conductivity, and greatly if their masses differ widely.", "Wavevectors q are in the reciprocal axes of the conventional cell.", "The vibrations are calculated without spin–orbit coupling, which can shift them with such heavy atoms.", "The remaining notes are on the crystal's structure and ground state.", "In our tests on compounds of Rh, Ir, Pd, Pt or Au with oxygen or a halogen, the gap in r²SCAN+rVV10 was typically 30 to 50% narrower than HSE06's, which may itself be too wide."], "caution": "Some of these results are doubtful; see the notes after them.", "structure": {"cell": {"a": 8.964, "b": 6.192, "c": 8.146, "beta": 90.85}, "sites": [["Pb", "4e", 0.2785, 0.0508, 0.6208], ["Pd", "2a", 0, 0, 0], ["Cl", "4e", 0.0487, 0.1923, 0.3483], ["Cl", "4e", 0.2457, 0.6106, 0.4717], ["Cl", "4e", 0.4385, 0.1369, 0.3282]], "relaxed_in": "r²SCAN+rVV10", "starting_structure": "a calculated one from the Materials Project"}, "values": {"conductivity_W_per_m_K": null}, "ground_state": {"method": "r²SCAN+rVV10", "program": "dft", "energy_above_hull_meV_per_atom": 4, "magnetic_order": "none"}, "notes_on_the_results": {"notes": ["The conductivity isn't settled, since in displacements as large as thermal motion's at 600 K the cubic forces are 31.6% of the harmonic ones, and we trust force constants of the lattice at rest only up to 30%. The fitted force constants give no imaginary phonon.", "Its phonons' widths are on average 15.1% of their frequencies, counting none as over 100%, where we trust this perturbation theory only up to 8%. The solution itself came to 0.42 W/(m K), as a mean over directions. That and the figures below may be far off, and count as no values. In our tests, crystals that were too anharmonic mostly came out at 0.4 to 0.9 times their measured conductivities, but CuI at 4 times. The force constants were fitted to the forces in 78 randomly displaced supercells, with Born charges found by perturbation theory with r²SCAN.", "By direction, the solution came to 0.46 W/(m K) along a, 0.41 along b and 0.40 along c.", "The heat capacity is 1.63 MJ/(m³ K). In displacements as large as classical thermal motion's, the cubic forces are 32% of the harmonic ones. The strongest bonds set that figure, which says little of a loosely held atom. Over all the modes, most of which carry little heat, the phonons' widths are on average 15.1% of their frequencies. Four-phonon collisions make 24% of the scattering of those that carry the heat.", "Half of the heat is carried by phonons below 23 cm⁻¹, and nine tenths below 81, in a spectrum that reaches 330 and whose widest gap runs from 241 to 265. Half is carried by free paths of over 6.5 nm, in modes that hold 0.52% of the heat capacity. Half is carried by phonons that are faster than 1.4 km/s, and half by those that live longer than 4.0 ps. These medians follow whichever modes still carry the heat, so more scattering can raise them.", "By frequency, in steps of 20 cm⁻¹ from zero, the shares of the heat are 43, 33, 9, 4, 2, 2, 1 and 1%, with 4% above 160. By branch, counted from the lowest at each wavevector, the first 6 carry 28, 22, 22, 2, 2 and 1%, and the other 48 together 23%.", "These are the 8 modes with the largest shares of the heat on this mesh of 441 wavevectors, each with its number of equivalent wavevectors, its frequency, speed and lifetime, and their joint share: branch 3 at q = (1/7, 0, 0), ×2, 16 cm⁻¹, 3.0 km/s, 10 ps, 3.3%; branch 3 at q = (0, 1/9, 0), ×2, 16 cm⁻¹, 2.5 km/s, 12 ps, 3.2%; branch 3 at q = (0, 0, 1/7), ×2, 17 cm⁻¹, 2.9 km/s, 9.0 ps, 3.0%; branch 3 at q = (1/7, 1/9, 0), ×4, 24 cm⁻¹, 2.8 km/s, 4.8 ps, 2.5%; branch 1 at q = (0, 1/9, 0), ×2, 10 cm⁻¹, 1.6 km/s, 22 ps, 2.4%; branch 1 at q = (1/7, 1/9, 0), ×4, 12 cm⁻¹, 1.4 km/s, 15 ps, 2.1%; branch 2 at q = (1/7, 0, 0), ×2, 10 cm⁻¹, 1.9 km/s, 16 ps, 2.1%; branch 3 at q = (0, 1/9, 1/7), ×4, 26 cm⁻¹, 2.8 km/s, 3.4 ps, 1.9%. The modes nearest Γ also stand for the longer waves that the mesh misses, so their shares, and those of the lowest frequencies, depend on the mesh. The four-phonon rates are sampled at random, so the lifetime and share of a mode that is scattered mostly that way can be far off.", "It would be 15% higher without four-phonon scattering, the same with one isotope of each element, and the same by relaxation times. Tunnelling between modes gives 54% of it, or 0.23 W/(m K), which is left out of the shares of the heat above. Our own correction for the longest sound waves, which phono3py's mesh samples poorly, gives 7% of the conductivity. In grains of 100 nm, whose walls scatter every phonon, it is 0.40 W/(m K), or 95% as much. That includes 0.23 W/(m K) of tunnelling, which was calculated again with the walls' scattering added to the modes' widths. Of the heat in those grains, tunnelling aside, half is carried below 24 cm⁻¹ and nine tenths below 88, and the lowest three branches carry 69%. With tunnelling, the conductivity within such a grain is 0.44 W/(m K) along a, 0.39 along b and 0.38 along c. Tunnelling isn't calculated again for the mean values without four-phonon scattering and with one isotope of each element, but is held at 0.23 W/(m K).", "By the fitted force constants, the lowest optical mode at Γ is 36 cm⁻¹, moving the atoms mostly along c, with 97% of its kinetic energy on Pb; and the lowest mode of the waves that double the cell, at q = (1/2, 0, 0), is 26 cm⁻¹, moving the atoms mostly along c, with 84% of its kinetic energy on Pb and 16% on Cl. Under 40 cm⁻¹ the fit can be off by tens of cm⁻¹, and can hide a weak instability. A mode can be low because its atoms are heavy, so these shares needn't show which atom is held most loosely.", "At 600 K its phonons are strongly damped. Heat then also shifts their frequencies, which is left out, and can change the value by a third or more.", "A separate calculation of its harmonic spectrum, by frozen waves, found no imaginary mode at its own wavevectors."]}, "run_times": {"this_property": ["Drawing of randomly displaced supercells: 2 s on 4 vCPUs (AMD EPYC).", "r²SCAN+rVV10 single point, 82 runs: from 8 s (54 atoms, 6 k-points) to 45 s (90 atoms, 9 k-points) on 16 vCPUs, summing to 28 min.", "r²SCAN DFPT permittivity and Born charges with their ground state (18 atoms, 36 k-points, further k-points of its own for the field's response): 37 s on 16 vCPUs (AMD EPYC).", "phono3py and FourPhonon, phonon Boltzmann transport with three-phonon scattering and randomly sampled four-phonon processes, after a fit of force constants to given forces (18 atoms, 441 three-phonon q-points): 4.8 min on 16 vCPUs (AMD EPYC).", "Together these used 8.9 vCPU-hours."]}}